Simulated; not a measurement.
{"formula": "SrCa5Mn4Ga2O16", "space_group": "Pm", "property": "plasma frequency and Fermi velocity", "method": {"name": "r²SCAN+U (U = 1.7 eV on Mn)", "program": "The DFT code and BoltzTraP2 26.3.1", "known_error": "In our tests on 28 metals, its plasma frequencies missed the measured ones by 13% in the median and were mostly too high, most of all in the magnets Fe and FeSn, at 1.7 and 2.6 times the measured."}, "notes": ["BoltzTraP2 interpolated the bands from 508 irreducible k-points. The sums over the Fermi surface are at 300 K, without spin–orbit coupling. The plasma frequency is Drude's, unscreened. All electrons are taken to have one mean free path λ, which isn't calculated. Correlations that make electrons heavier are left out.", "These figures depend on the U, and this method can leave a real Mott insulator metallic.", "These are the figures of the magnetic order that is given, and can change much with that order.", "The remaining notes are on the crystal's structure and ground state.", "r²SCAN+U can choose the wrong magnetic order, or give one to a crystal that really has none."], "caution": "The crystal's structure or ground state is in some doubt; see the notes after the results.", "structure": {"cell": {"a": 5.369, "b": 11.017, "c": 5.535, "beta": 89.95}, "sites": [["Sr", "1a", 0.0028, 0, -0.0003], ["Ca", "1a", 0.4977, 0, 0.4859], ["Ca", "2c", 0.0189, 0.31, 0.0257], ["Ca", "2c", 0.5174, 0.3088, 0.4684], ["Mn", "2c", 0.0054, 0.1714, 0.502], ["Mn", "2c", 0.5061, 0.1713, 0.9897], ["Ga", "1b", 0.0587, 0.5, 0.5702], ["Ga", "1b", 0.5587, 0.5, 0.922], ["O", "1a", 0.0077, 0, 0.5496], ["O", "1a", 0.5049, 0, 0.9233], ["O", "1b", 0.407, 0.5, 0.6173], ["O", "1b", 0.9073, 0.5, 0.8756], ["O", "2c", 0.2581, 0.1564, 0.249], ["O", "2c", 0.2597, 0.1975, 0.7408], ["O", "2c", 0.4792, 0.356, 0.0645], ["O", "2c", 0.7498, 0.1556, 0.2514], ["O", "2c", 0.7616, 0.1983, 0.755], ["O", "2c", 0.9792, 0.3561, 0.428]], "relaxed_in": "r²SCAN+U (U = 1.7 eV on Mn)", "starting_structure": "a calculated one from the Materials Project"}, "values": {"plasma_frequency_eV": 2.22, "rms_fermi_velocity_1e5_m_per_s": 4.81, "resistivity_times_mean_free_path_1e-16_ohm_m2": 50.8, "lowest_plasma_frequency_eV": 1.18, "highest_plasma_frequency_eV": 2.6, "resistivity_times_mean_free_path_along_best_axis_1e-16_ohm_m2": 38.3, "resistivity_times_mean_free_path_along_worst_axis_1e-16_ohm_m2": 136, "spin_polarisation_of_current_percent": 100}, "ground_state": {"method": "r²SCAN+U", "program": "dft", "energy_above_hull_meV_per_atom": 2, "magnetic_order": "ferromagnetic", "kind_of_order_is_decided_in_this_method": false}, "notes_on_the_results": {"notes": ["The plasma frequency is 2.60 eV at 18° from c, 2.56 at 18° from the normal to the bc plane and 1.18 along b, with a root mean square of 2.22.", "The resistivity times λ is 38.3 × 10⁻¹⁶ Ω m² at 9° from a, 39.1 at 9° from the normal to the ab plane and 136 along b, with a harmonic mean of 50.8.", "The mean plasma frequency is 2.22 eV for the majority spin and 0.00 eV for the minority spin, which add in squares. In these sums the two spins have 0.10 and 0.00 states per eV and atom. With one relaxation time, the current's spin polarisation is 100%, in favour of the majority spin.", "The remaining notes are on the crystal's structure and ground state.", "The magnetic order is undecided, since the lowest states are too close to rank with confidence.", "The crystal comes out as a metal with its U, which suits insulators: a U favours moments, and an order of charges or orbitals that would open a gap can be missed."]}, "run_times": {"this_property": ["r²SCAN+U single point with band energies, 6 runs (28 atoms, 320 k-points, spin-polarised): from 2.5 min (bands at 76 k-points) to 5.5 min (bands at 320 k-points) on 16 vCPUs (AMD EPYC), summing to 25 min.", "BoltzTraP2, band interpolation and Boltzmann transport, 3 runs (28 atoms, 4 bands): from 3 s (201 irreducible k-points) to 4 s (508 irreducible k-points) on 4 vCPUs (AMD EPYC), summing to 11 s.", "Together these used 6.8 vCPU-hours."]}}